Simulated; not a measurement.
{"formula": "Rb3Ag2CeF9", "space_group": "P-3m1", "property": "relaxed structure and formation energy", "method": {"name": "r²SCAN", "program": "dft", "known_error": "On oxides and halides in our tests, it missed measured formation enthalpies by 0.07 eV per atom and volumes by 1% on average. Its competing phases and elements may have used any of our builds. Put on one zero, their energies agreed within 0.13 meV per atom in nine of ten, but about one magnetic run in fifty ended in another state."}, "notes": ["A learned potential took the relaxation's first steps, and DFT finished it. No distortion of lower symmetry was looked for, except any that an order of spins or orbitals brings, so the crystal may be unstable against one.", "The hull is built from a list of measured and predicted phases of these elements, in the same method. Most of those were relaxed by a learned potential and then loosely by DFT, which in a few left the potential's cell as it was.", "In our tests the cohesive energies of 22 transition metals missed by 0.4 eV per atom on average, and a compound carries its elements' errors in proportion.", "A label such as Rb1 counts that element's sites, in the structure's order.", "The formation energy is relative to bcc Rb, fcc Ag, fcc Ce and F₂ molecules.", "Our list of phases has no other structure of this formula, so none was compared.", "r²SCAN puts Cu's and Ag's filled d levels too high, so such a compound's gap is typically 1 to 2 eV too narrow, and can close."], "caution": "Some of these results are doubtful; see the notes after them.", "structure": {"cell": {"a": 6.345, "c": 8.43}, "sites": [["Rb", "1a", 0, 0, 0], ["Rb", "2d", "1/3", "2/3", 0.2443], ["Ag", "2d", "1/3", "2/3", 0.8303], ["Ce", "1b", 0, 0, 0.5], ["F", "3e", 0.5, 0, 0], ["F", "6i", 0.1565, 0.8435, 0.6586]], "relaxed_in": "r²SCAN", "before_relaxation": {"source": "a calculated one from the Alexandria database", "space_group": "P-3m1", "cell": {"a": 6.495, "c": 8.47}, "sites": [["Rb", "1a", 0, 0, 0], ["Rb", "2d", "1/3", "2/3", 0.2457], ["Ag", "2d", "1/3", "2/3", 0.8298], ["Ce", "1b", 0, 0, 0.5], ["F", "3e", 0.5, 0, 0], ["F", "6i", 0.1551, 0.8449, 0.6573]]}}, "values": {"formation_energy_eV_per_atom": -2.802, "energy_above_hull_meV_per_atom": 82, "cohesive_energy_eV_per_atom": 4.13, "band_gap_eV": 0.18, "gap_is_direct": true, "least_direct_gap_eV": 0.18, "density_g_per_cm3": 4.42, "volume_Å3_per_atom": 19.6, "magnetic_order": "none", "dimensions_of_bonding": 3, "is_polar": false, "nearest_neighbours_Å": {"Ce–F": 2.18, "Ag–F": 2.32, "Rb–F": 2.76}, "neighbours": {"Rb1": "12 F (6 at 3.17 and 6 at 3.35 Å) [RbF₁₂ cuboctahedron]", "Rb2": "9 F (3 at 2.76 and 6 at 3.28 Å)", "Ag": "6 F (3 at 2.32 and 3 at 2.42 Å) [AgF₆ octahedron, angles 86 to 93°]", "Ce": "6 F at 2.18 Å [CeF₆ octahedron, angles 86 to 94°]", "F1": "2 Ag at 2.32 Å (180° apart) and 4 Rb (2 at 2.76 and 2 at 3.17 Å)", "F2": "1 Ce at 2.18 Å, 1 Ag at 2.42 Å and 3 Rb (2 at 3.28 and 1 at 3.35 Å)"}, "shortest_distances_of_other_pairs_Å": {"Rb–Ag": 3.49}, "lowest_mixture_of_other_formulas": [{"formula": "Rb2CeF6", "space_group": "C2/c", "share_of_atoms": 0.533, "formation_energy_eV_per_atom": -3.639, "structure_is_by_analogy": true}, {"formula": "RbAgF3", "space_group": "I4/mcm", "share_of_atoms": 0.222, "formation_energy_eV_per_atom": -2.067, "structure_is_from": "the Materials Project"}, {"formula": "Ag2F", "space_group": "P-3m1", "share_of_atoms": 0.133, "formation_energy_eV_per_atom": -0.847, "structure_is_from": "the Materials Project"}, {"formula": "Rb5CeF9", "space_group": "Cmc2_1", "share_of_atoms": 0.111, "formation_energy_eV_per_atom": -3.343, "structure_is_by_analogy": true}], "energy_above_that_mixture_meV_per_atom": 82}, "notes_on_the_results": {"notes": ["With a gap as narrow as this crystal's, r²SCAN can put the wrong valley lowest, as it does in Ge.", "Through its 6 F, Ag shares corners with 3 Ag (Ag–F–Ag 180°) and 3 Ce. Through its 6 F, Ce shares corners with 6 Ag. That count leaves out Rb.", "No lower state came from starting with parallel or opposed spins.", "The band gap is direct, at H. The conduction bands are as low at A, to within 0.01 eV."]}, "run_times": {"relaxation_and_ground_state": ["The learned potential PET-MAD, first guess at the structure, which DFT may not use (15 atoms): 14 s on 4 vCPUs (Intel Xeon).", "r²SCAN single point, 5 runs (15 atoms): from 11 s (48 k-points, light settings) to 26 s (144 k-points) on 4 vCPUs (Intel Xeon), summing to 90 s.", "r²SCAN relaxation (15 atoms, 100 k-points, 5 steps): 11 s on 16 vCPUs (Intel Xeon).", "r²SCAN single point with band energies (15 atoms, 100 k-points, bands at 85 k-points): 16 s on 16 vCPUs (Intel Xeon).", "r²SCAN single point with band energies (15 atoms, 100 k-points, bands at 24 k-points): 27 s on 4 vCPUs (Intel Xeon).", "Together these used 16 vCPU-minutes."]}}